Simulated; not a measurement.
{"title": "On GaN(0001), with three Cl for every four top Ga atoms, one Ga atom takes 2 OH in exchange for the surface's halide", "sort": "ligand exchange", "process": "A model of a step in thermal atomic layer etching. Materials and reagents are varied systematically, so this pair needn't be a known or workable etch.", "surface": "GaN(0001), with three Cl for every four top Ga atoms. The reacting atom is one of the top Ga atoms, chosen for its bonds to Cl. It starts with 3 N and 2 Cl as neighbours, of which no Cl is terminal.", "notation": "Each energy is that of its equation's right side less the left, so it's negative where energy is released. What isn't in square brackets is a gas.", "series": [{"series": "On chlorides, heavier halides and chlorinated surfaces, a metal atom takes 2 OH in exchange for the surface's halide", "what_changes": "the surface", "here": "GaN(0001), with three Cl for every four top Ga atoms"}, {"series": "On GaN(0001), with three Cl for every four top Ga atoms, one Ga atom takes 2 of an anionic ligand in exchange for the surface's halide", "what_changes": "the ligand", "here": "OH"}, {"series": "On GaN(0001), with three Cl for every four top Ga atoms, one Ga atom takes one OH after another", "what_changes": "their number", "here": 2}], "method": {"slab": "The slab was cut from the bulk crystal, with 4 bilayers, and H on three in four of the back's N atoms, which fills its bands. The lowest 2 bilayers and those H are held. For this record DFT relaxed all but the 57 held atoms of the slab's 114 (Ga₄₈N₄₈H₉Cl₉), in a periodic cell of 11.01 by 11.01 Å at 120° (1.05 nm²) that is 32.5 Å high.", "dft": "Plane-wave PAW DFT in our DFT code, with a cutoff of 570 eV (around which the plane waves fade out), a 2×2 mesh of k-points shifted from Γ by 0.5 and 0.5 of a step, Gaussian smearing of 0.02 eV and a dipole correction. Each gas is one molecule in a box, at the same cutoff. Structures were converged on r²SCAN+rVV10's own forces, to 0.03 eV/Å unless a doubt says otherwise, by our optimiser, in which a learned potential only chooses the next point. Each energy is then a single point with a search for lower electronic states, magnetic ones included. The values in HSE06-D3(BJ), rev-vdW-DF2, RPBE and ωB97M-V are such single points on r²SCAN+rVV10's structures, and not those methods' own minima or saddles. RPBE has no dispersion term, so can put a state that dispersion binds, as it does a large adsorbed molecule, far too high.", "search": "Each changed surface was searched with the potential PET-MAD-S 1.6, learned from r²SCAN without spin, with D3(BJ) added, in 144 to 432 relaxations from random starts, short hot dynamics, ligands placed anew and hops of anions. Only forms in which every ligand is whole and bonded to the reacting atom, and no other metal atom has moved by over 1.6 Å, were counted. Those counts include a deeper search, from new starts and with more moves of anions, for the surface with 2 OH on its Ga atom and 2 Cl fewer. Molecules' shapes and spins were searched with the learned potential OrbMol-v2. DFT relaxed the lowest one or few of each, and its own lowest is given. A lower form may exist."}, "known_errors": ["This sort missed our check against the temperatures at which chlorosilanes and TiCl₄ begin to etch fluoride powders, which tests only an order. Over 17 cases, the energy of an atom's whole removal from one flat face in r²SCAN+rVV10 put 28 of 38 like pairs (74%) in the measured order, where the mark was 75% and chance gives 50%. Those cases rest on seven slabs, and no other ligand or sort of surface was tested.", "A search with twice the effort and another seed led DFT to a form of one of the changed surfaces over 0.1 eV lower in 11 of 46 repeated cases (by up to 1.33 eV). Those repeats were made without any deeper search. On halides, slabs with 1.5 to 2.1 times the atoms changed 12 cases' energies by 0.076 eV on average (2.1% of their mean size), and by at most 0.22. VASP, on the same structures and where it found the same total moments, changed 26 cases' energies by 0.035 eV on average (1.3% of their mean size), and by at most 0.18. A finer k-mesh changed 24 cases' energies by 0.007 eV on average (0.2% of their mean size), and by at most 0.08.", "With two or more ligands on the atom, one search alone can miss a far lower form. ", "Molecules and crystals passed our check of the changes between like cases, against measured or tabulated enthalpies, which include the vibrations that these energies lack. r²SCAN+rVV10's mean errors, with their shares of the enthalpies' mean size, were 0.17 eV (5%) for 19 sublimations of halides, 0.10 eV (9%) for 13 gaseous dimers and adducts, 0.31 eV (33%) for 9 gas reactions that each exchange two to four F for Cl (half of it from InF₃ alone) and 0.33 eV (35%) for 4 reactions that form gaseous acetylacetonates. In the first two groups its values mostly lie above the enthalpies. On r²SCAN+rVV10's structures the four shares were 4, 8, 50 and 52% in HSE06-D3(BJ); 11, 10, 39 and 46% in rev-vdW-DF2; 43, 42, 41 and 53% in RPBE; 4, 5, 35 and 24% in ωB97M-V.", "Energies are electronic ones, extrapolated to no smearing, with no zero-point, thermal or entropy terms and no spin–orbit coupling. They hold for this slab and coverage, and the slab's size wasn't varied for this case.", "These are differences between minima. No barrier was calculated, nor any decomposition of the ligands, and each gas is the one written molecule, though some would condense or form larger ones."], "doubts": ["The slab is undoped, so the field of the crystal's spontaneous polarisation isn't screened by carriers."], "values": [{"quantity": "energy to take up the last ligand from its acid", "definition": "[the surface with 1 OH on its Ga atom and 1 Cl fewer] + H₂O → [the surface with 2 OH on its Ga atom and 2 Cl fewer] + HCl", "eV": {"r²SCAN+rVV10": 0.24, "HSE06-D3(BJ)": 0.4, "rev-vdW-DF2": 0.27, "RPBE": 0.17, "ωB97M-V": 0.28}, "agreement": "The 4 methods with dispersion agree on the sign, and span 0.16 eV, or 67% of r²SCAN+rVV10's value. RPBE, without dispersion, has the same sign as r²SCAN+rVV10."}], "notes": ["With 2 OH, 2 of the surface's own Cl have gone to new sites, and that state's energy includes this, on which the methods can differ much.", "With 2 OH, a ligand is mainly bonded to a neighbouring Ga atom."], "states": {"about": "All of these are r²SCAN+rVV10's, unless a key names another method. An atom's number is its place in the cell, and a bonded neighbour is any atom within about 1.3 times the sum of the covalent radii. A slab's gap and edges are those of the whole thin slab at its k-points, surface states and underside included, so they aren't the material's own. Those points omit Γ, so they can overstate even the slab's gap, and serve only to compare states. The dipole is the whole cell's, and is positive where its positive end is on top. Numbers differ from state to state. Positions are those of the reacting atom, its ligands and their bonded neighbours, or of the atoms around a vacancy, with the vacuum along +z.", "each": [{"state": "the starting surface", "formula": "Ga₄₈N₄₈H₉Cl₉", "bonded_neighbours_Å": {"Ga90": "N74 1.95, N78 1.97, N81 1.98, Cl111 2.58, Cl107 2.64"}, "bonds_that_tie_it_to_the_surface_Å": {"Ga90": [1.95, 1.97, 1.98, 2.58, 2.64]}, "bader_charges_e": {"Ga90": 1.68}, "gap_eV": {"r²SCAN+rVV10": 3.03, "HSE06-D3(BJ)": 3.75}, "band_edges_from_the_vacuum_eV": {"r²SCAN+rVV10": {"highest_filled": -7.92, "lowest_empty": -4.89}, "HSE06-D3(BJ)": {"highest_filled": -8.5, "lowest_empty": -4.75}}, "dipole_e_Å": -2.03, "positions_Å": "N74 3.71 -0.10 14.73; N78 3.63 3.10 14.79; N81 6.39 1.68 14.70; Ga90 4.57 1.50 15.44; Cl107 2.76 0.96 17.29; Cl111 6.00 0.35 17.26"}, {"state": "the surface with 1 OH on its Ga atom and 1 Cl fewer", "formula": "Ga₄₈N₄₈H₁₀OCl₈", "other_starts_relaxed_by_dft_lie_higher_by_eV": [0.0, 0.0, 0.01], "bonded_neighbours_Å": {"Ga90": "N74 1.96, N81 1.98, N78 2.01, O114 2.00, Cl107 2.66"}, "bonds_that_tie_it_to_the_surface_Å": {"Ga90": [1.96, 1.98, 2.01, 2.66]}, "ligands'_bonds_to_metal_atoms_Å": ["OH: O114–Ga90 2.00, O114–Ga93 1.95"], "rise_from_its_starting_place_Å": 0.02, "bader_charges_e": {"Ga90": 1.75, "O114": -1.27, "sum over the ligands": -0.65}, "gap_eV": {"r²SCAN+rVV10": 3.0, "HSE06-D3(BJ)": 3.73}, "dipole_e_Å": -1.98}, {"state": "the surface with 2 OH on its Ga atom and 2 Cl fewer", "formula": "Ga₄₈N₄₈H₁₁O₂Cl₇", "other_starts_relaxed_by_dft_lie_higher_by_eV": [0.01, 0.02, 0.09], "bonded_neighbours_Å": {"Ga90": "N74 1.94, N81 1.96, N78 1.97, O115 1.96"}, "bonds_that_tie_it_to_the_surface_Å": {"Ga90": [1.94, 1.96, 1.97]}, "ligands'_bonds_to_metal_atoms_Å": ["OH: O113–Ga87 1.98, O113–Ga88 2.10, O113–Ga90 2.51", "OH: O115–Ga90 1.96, O115–Ga93 2.01"], "rise_from_its_starting_place_Å": -0.08, "bader_charges_e": {"Ga90": 1.78, "O113": -1.26, "O115": -1.27, "sum over the ligands": -1.31}, "gap_eV": {"r²SCAN+rVV10": 3.02, "HSE06-D3(BJ)": 3.75}, "band_edges_from_the_vacuum_eV": {"r²SCAN+rVV10": {"highest_filled": -7.52, "lowest_empty": -4.5}, "HSE06-D3(BJ)": {"highest_filled": -8.09, "lowest_empty": -4.35}}, "dipole_e_Å": -1.8, "positions_Å": "N74 3.68 -0.02 14.64; N78 3.75 3.08 14.70; N81 6.49 1.62 14.64; Ga87 1.89 0.16 15.32; Ga88 1.96 3.09 15.45; Ga90 4.68 1.48 15.36; Ga93 7.19 -0.03 15.45; O113 2.53 1.48 16.66; H114 2.29 1.43 17.59; O115 5.75 0.55 16.73; H116 5.42 0.07 17.50"}, {"state": "H₂O", "formula": "H₂O", "bonded_neighbours_Å": {"H1": "O2 0.96"}, "bader_charges_e": {"H1": 0.57, "O2": -1.14}}, {"state": "HCl", "formula": "HCl", "bonded_neighbours_Å": {"H1": "Cl2 1.28"}, "bader_charges_e": {"H1": 0.29, "Cl2": -0.29}}]}, "run_times": ["r²SCAN+rVV10 relaxation in our DFT code, with the learned potential PET-MAD choosing the steps, 9 runs (114 to 116 atoms): 91 to 165 s each on 16 vCPUs (AMD EPYC, Intel Xeon).", "r²SCAN+rVV10 single point in our DFT code, with a search for lower electronic states, 9 runs (114 to 116 atoms): 163 to 354 s each on 16 vCPUs (AMD EPYC, AMD EPYC 9755, Intel Xeon).", "search for low forms with the learned potential PET-MAD and D3(BJ), 4 runs (114 to 116 atoms): 1,342 to 3,644 s each on 16 vCPUs (AMD EPYC, Intel Xeon).", "rev-vdW-DF2 single point in our DFT code, with a search for lower electronic states, 3 runs (114 to 116 atoms): 93 to 186 s each on 16 vCPUs (AMD EPYC, Intel Xeon).", "RPBE single point in our DFT code, with a search for lower electronic states, 3 runs (114 to 116 atoms): 113 to 202 s each on 16 vCPUs (AMD EPYC, AMD EPYC 9755).", "HSE06-D3(BJ) single point in our DFT code, with a search for lower electronic states, 3 runs (114 to 116 atoms): 27 to 36 s each on one H100.", "ωB97M-V single point in our DFT code, with a search for lower electronic states, 3 runs (114 to 116 atoms): 77 to 80 s each on one H100.", "search for a molecule's low forms with the learned potential OrbMol-v2, 2 runs (2 to 3 atoms): 8 to 9 s each on 8 vCPUs (AMD EPYC).", "r²SCAN+rVV10 relaxation of a molecule in our DFT code, with the learned potential OrbMol-v2 choosing the steps, 2 runs (2 to 3 atoms): 13 to 14 s each on 16 vCPUs (AMD EPYC).", "r²SCAN+rVV10 single point of a molecule in our DFT code, with a search for lower electronic states, 2 runs (2 to 3 atoms): 32 to 37 s each on 8 vCPUs (AMD EPYC).", "rev-vdW-DF2 single point of a molecule in our DFT code, with a search for lower electronic states, 2 runs (2 to 3 atoms): 18 to 21 s each on 8 vCPUs (AMD EPYC).", "RPBE single point of a molecule in our DFT code, with a search for lower electronic states, 2 runs (2 to 3 atoms): 9 to 11 s each on 8 vCPUs (AMD EPYC).", "HSE06-D3(BJ) single point of a molecule in our DFT code, with a search for lower electronic states, 2 runs (2 to 3 atoms): 17 to 20 s each on 8 vCPUs (AMD EPYC).", "ωB97M-V single point of a molecule in our DFT code, with a search for lower electronic states, 2 runs (2 to 3 atoms): 60 to 66 s each on 8 vCPUs (AMD EPYC)."]}